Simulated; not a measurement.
{"defect": "interstitial O", "place": "0.1 Å into the amorphous Al₂O₃ from interface 2, amorphous HfO₂ over amorphous Al₂O₃", "stack": "amorphous HfO₂ on amorphous Al₂O₃", "series": ["interstitial O in a stack of amorphous HfO₂ on amorphous Al₂O₃, by its depth at interface 2, amorphous HfO₂ over amorphous Al₂O₃"], "model": "The clean cell has 250 atoms and is 11.0 × 11.0 Å in the plane. It repeats 12 Å of amorphous HfO₂ and 11 Å of amorphous Al₂O₃, with no vacuum. The periodic stack has 12 Å of amorphous HfO₂ and 11 Å of amorphous Al₂O₃, with two abrupt interfaces and no hydrogen. Both glasses were melted and quenched together, with walls to keep their cations from mixing, on the learned potential NEP89, and then annealed on the learned potential PET-MAD, while a restraint kept the layers from polarising along the normal. This one was chosen from 8 that r²SCAN relaxed, by their energies, gaps, built-in fields and odd coordinations. r²SCAN aged it by keeping whichever of 210 local disturbances lowered it, and relaxed its atoms and its period at a fixed area. It is one model of many possible local structures.", "method": "Plane-wave PAW DFT in our DFT code, with waves that fade out about a cutoff of 510 eV and end at 561, the one k-point (¼, ¼, ¼) and 0.01 eV of Gaussian smearing. The meta-GGA r²SCAN and the screened hybrid HSE06 each relaxed all the atoms, at a fixed lattice. The learned potential PET-MAD, which knows no charge, relaxed 76 starts near this site and proposed 32 forms. Rough neutral single points, and then the relaxed states' orbitals, suggested which charges could be stable with the Fermi level between about 0.0 and 5.8 eV on HSE06's scale below. No charge past ±4 was tried, nor past ±2 in a cell that differs from the clean one only by an O atom or an added H. r²SCAN relaxed the likeliest forms, and some that were built by rule, with the charge +2, +1, 0, −1 or −2. In each charge that it held, it also relaxed any new form among the lowest two that another learned potential found from those forms and 32 or more distortions. That search had two rounds, whose starts and forms are counted together, repeats included. The second had more and other distortions, and handed up to twice as many forms to r²SCAN. HSE06 relaxed the lowest of them and further starts, with the charge 0, −1 or −2. Each charge's lowest state was then solved again, in every functional, with a free spin and a search for lower electronic states. A charge counts only if it stays at the defect. Its periodic images are removed by this study's own solution of Komsa and Pasquarello's model, with a Gaussian charge and a fitted dipole between layers of calculated permittivity, lined up at the far atoms. As a check, HSE06 relaxed each state again in a cell of twice the area, without that search. A layer's band edges are calculated apart, in the same functional on a k-mesh, and lined up by the potential at its inner atoms. They are the bulk material's, and lack a thin layer's confinement, though a monolayer's are those of the lone sheet. A crystal's have r²SCAN's shift from spin–orbit coupling, which nothing else has, and a glass's lie in the tails of its bands. No energy has vibrations or temperature.", "known_errors": "Against 10 measured levels of dangling bonds at Si and SiC under SiO₂, HSE06 was 0.58 eV off on average (28% of the gap). That failed our check, as it did no better between like cases than predicting no change. On Si its +1/0 levels were on average 0.31 eV too low (28%), and its 0/−1 levels 0.13 eV too high (12%). On SiC those of a C adatom over a second-layer C, which may not be the measured centre, were 2.01 eV too high (62%). Against 46 measured levels of main-group defects in bulk crystals, placed in the middle of such stacks' channels, HSE06 gave a value for 43, and was 0.13 eV off on average (7% of the gap). That missed our marks, but beat predicting no change between like cases. Against 24 measured levels of transition metals placed likewise, HSE06 was 0.18 eV off on average (13% of the gap). That passed our check. Against 9 measured levels in insulators, which are less surely assigned, HSE06 gave a value for 7, and was 0.54 eV off on average (8% of the insulator's calculated gap), mostly too low. That missed our marks, but beat predicting no change between like cases. Against 36 measured valence offsets at insulators, HSE06 was 0.73 eV off on average (36% of their size), mostly too low. That missed our marks, but beat predicting no change between like cases. HSE06's isotropic hyperfine couplings were a median of 22% from 9 measured ones. That missed our marks, but beat predicting no change between like cases. This stack's HSE06 barrier for electrons from amorphous HfO₂ into amorphous Al₂O₃, as a mean over its interfaces, is 0.35 eV (126%) under the difference of their measured barriers on Si, and has the opposite sign, so which side's band edge is the higher is probably wrong here. A 4×4 k-mesh moved r²SCAN's formation energies of seven defects by up to 0.03 eV (about 1%) in a stack on Si that is 12 Å wide, and a Si vacancy's by 0.18 eV (about 5%) in one of 11 Å. The search for forms had one round unless the method says two, and it can miss a lower one, above all in a glass. After one round, a harder search put some charge over 0.1 eV lower in r²SCAN in 18 of 70 random defects, by 0.55 eV on average (19% of those formation energies) and up to 1.3. After two, a third round did so in 8 of 50 others, by 0.47 eV on average (23% of those formation energies) and up to 1.0. A state with fewer than two unpaired electrons had our DFT code's light search for lower electronic states, and its standard one lowered none of 180 such states. In 139 defects, VASP's r²SCAN levels on the same structures differed by 0.02 eV on average (0.8% of the first layer's HSE06 gap).", "notes": ["In HSE06's charge 0 and −1 the atoms that have moved or rebonded reach nearly or right across the cell, so that form may need its own periodic images. ", "In HSE06 the valence band of amorphous Al₂O₃ reaches into the gap of amorphous HfO₂, to 0.24 eV, so a level or a Fermi level under that lies in that band.", "In the cell of twice the area, the stack rearranged far from the defect in charge −2, so that gives no check."], "conventions": "Edges, levels and orbitals count from each functional's own valence edge of amorphous HfO₂, where that layer comes nearest to the defect. A formation energy has the Fermi level there, and exchanges atoms with O₂ molecules. Atoms keep their numbers in the clean stack. The near atoms' places count from the defect's centre, with z across the layers. Each is at its periodic image nearest that, so a bond may cross the cell's edge. An IAO charge is an atom's charge in our DFT code's intrinsic atomic orbitals. A distortion includes any shift of whole layers against each other, which so small a cell can exaggerate.", "band_edges_eV": {"HSE06": {"amorphous HfO₂": {"valence": 0.0, "conduction": 5.55}, "amorphous Al₂O₃": {"valence": 0.24, "conduction": 5.68}}, "HISS": {"amorphous HfO₂": {"valence": 0.0, "conduction": 6.36}, "amorphous Al₂O₃": {"valence": 0.17, "conduction": 6.67}}, "TASK": {"amorphous HfO₂": {"valence": 0.0, "conduction": 5.32}, "amorphous Al₂O₃": {"valence": 0.31, "conduction": 6.43}}, "r²SCAN": {"amorphous HfO₂": {"valence": 0.0, "conduction": 4.44}, "amorphous Al₂O₃": {"valence": 0.34, "conduction": 4.71}}}, "lowest held charges as the Fermi level rises through the gap of amorphous HfO₂": {"HSE06": ["0", "−2"], "HISS": ["0", "−2"], "TASK": ["0", "−2"], "r²SCAN": ["0", "−2"]}, "charge_transition_levels": [{"charges": "0/−1", "eV": {"HSE06": 1.98, "HISS": 2.55, "TASK": 1.09, "r²SCAN": 0.98}, "against amorphous HfO₂": {"in the gap": ["HSE06", "HISS", "TASK", "r²SCAN"]}, "in_HSE06": {"both_charges_can_be_the_lowest": false, "mass_weighted_distortion_angstrom_root_u": 5.3, "note": "The two charges differ in their bonds, so the distortion and any relaxation energy include that rebonding, which may have a barrier.", "from the edges of amorphous HfO₂, eV": {"over_valence": 1.98, "under_conduction": 3.58}, "from the edges of amorphous Al₂O₃, eV": {"over_valence": 1.74, "under_conduction": 3.7}}}, {"charges": "0/−2", "eV": {"HSE06": 1.69, "HISS": 2.17, "TASK": 0.91, "r²SCAN": 0.9}, "against amorphous HfO₂": {"in the gap": ["HSE06", "HISS", "TASK", "r²SCAN"]}, "in_HSE06": {"both_charges_can_be_the_lowest": true, "mass_weighted_distortion_angstrom_root_u": 18.4, "note": "The two charges differ in their bonds, so the distortion and any relaxation energy include that rebonding, which may have a barrier.", "from the edges of amorphous HfO₂, eV": {"over_valence": 1.69, "under_conduction": 3.86}, "from the edges of amorphous Al₂O₃, eV": {"over_valence": 1.45, "under_conduction": 3.98}}}, {"charges": "−1/−2", "eV": {"HSE06": 1.41, "HISS": 1.79, "TASK": 0.72, "r²SCAN": 0.82}, "against amorphous HfO₂": {"in the gap": ["HSE06", "HISS", "TASK", "r²SCAN"]}, "in_HSE06": {"both_charges_can_be_the_lowest": false, "mass_weighted_distortion_angstrom_root_u": 18.4, "note": "The two charges differ in their bonds, so the distortion and any relaxation energy include that rebonding, which may have a barrier.", "from the edges of amorphous HfO₂, eV": {"over_valence": 1.41, "under_conduction": 4.14}, "from the edges of amorphous Al₂O₃, eV": {"over_valence": 1.17, "under_conduction": 4.27}, "at the fixed atoms of charge −1": {"vertical_level_eV": 3.44, "relaxation_energy_eV": 2.02}}}], "U = E(q+1) + E(q−1) − 2E(q), in eV, by q": {"−1": {"HSE06": -0.56, "HISS": -0.76, "TASK": -0.36, "r²SCAN": -0.16}}, "charge_states": [{"charge": "0", "formation_energy_eV": {"HSE06": 0.9, "HISS": 0.87, "r²SCAN": 0.7}, "in_HSE06": {"net_spin_moment_mu_B": 0, "atoms": [{"atom": "O251", "bonds_angstrom": {"O113": 1.452, "Al122": 2.058, "Hf18": 2.196, "Hf34": 2.515}, "bond_angles_degrees": [72.7, 93.7, 98.1, 113.2, 119.1, 127.6], "iao_charge": -0.41}, {"atom": "Hf38", "bonds_angstrom": {"O202": 1.984, "O219": 2.037, "O214": 2.04, "O86": 2.132, "O189": 2.24, "O120": 2.541, "O87": 2.584}, "iao_charge": 1.59, "iao_charge_in_the_clean_stack": 1.6}, {"atom": "O46", "bonds_angstrom": {"Hf18": 2.023, "Hf3": 2.101, "Hf25": 2.139}, "bond_angles_degrees": [102.2, 109.5, 148.3], "iao_charge": -0.76, "iao_charge_in_the_clean_stack": -0.78}, {"atom": "O86", "bonds_angstrom": {"Hf25": 2.104, "Hf38": 2.132, "Hf37": 2.297, "Hf3": 2.377}, "bond_angles_degrees": [87.0, 94.7, 95.2, 102.5, 106.6, 150.6], "iao_charge": -0.79, "iao_charge_in_the_clean_stack": -0.82}, {"atom": "Al161", "bonds_angstrom": {"O236": 1.806, "O101": 1.817, "O49": 1.82, "O173": 1.822, "O189": 1.883}, "iao_charge": 1.22, "iao_charge_in_the_clean_stack": 1.19}], "new_bonds_angstrom": {"Hf3–O86": 2.38, "Hf9–O249": 2.56, "Hf18–O251": 2.2, "Hf34–O251": 2.52, "Hf36–O184": 2.57, "Hf38–O87": 2.58, "O71–Al121": 2.21, "O113–O251": 1.45, "Al122–O251": 2.06}, "broken_bonds_angstrom": {"Hf38–O46": 3.2, "O86–Al161": 2.77}, "largest_move_of_a_host_atom_angstrom": {"within 5 Å": 0.48, "beyond": 0.59}, "included_correction_for_periodic_images_eV": 0.0, "near_atoms_angstrom": {"O251": [0.0, 0.0, 0.0], "O113": [0.51, -1.15, 0.72], "Al122": [0.88, 0.25, -1.84], "Hf18": [1.67, 0.69, 1.24], "O68": [-0.67, 1.03, -2.09], "O204": [2.15, 0.92, -0.78], "Hf34": [-1.67, 1.51, 1.12], "O236": [-1.98, -0.66, 1.55], "O193": [-0.06, 1.42, 2.29], "O71": [1.02, -1.52, -2.04], "O173": [-1.92, -1.46, -1.59], "Al121": [1.4, -2.61, -0.16], "Al161": [-2.74, -1.26, 0.02], "O230": [-1.02, 2.86, -0.25], "O189": [-3.06, 0.54, -0.43], "Al135": [-2.36, 0.56, -2.16], "Al129": [-0.56, -2.38, -2.33], "O46": [3.38, -0.38, 1.31], "O49": [-2.46, -2.96, 0.63], "O87": [-3.23, 1.42, 2.39], "Hf37": [-3.44, -0.48, 3.21], "O101": [-4.27, -1.93, -0.69], "O214": [-3.82, 2.91, 0.5], "O120": [4.73, -0.29, -1.06], "Hf25": [4.69, -1.79, 0.35], "Hf38": [-4.98, 1.23, 0.5], "O86": [-4.98, -0.64, 1.52], "Hf3": [4.38, -0.01, 3.12], "O202": [4.84, 2.54, -0.42], "O219": [5.27, 1.7, 2.33]}}, "higher_forms_without_the_electronic_search": {"r²SCAN": [{"eV_higher": 0.59, "net_spin_moment_mu_B": 0, "new_bonds_angstrom": {"Hf3–O86": 2.38, "Hf9–O249": 2.43, "Hf18–O251": 2.04, "Hf32–O214": 2.77, "Hf34–O251": 2.12, "Hf36–O184": 2.57, "Hf38–O87": 2.46, "O61–O113": 1.54, "O71–Al121": 1.85, "Al122–O251": 1.93}, "broken_bonds_angstrom": {"Hf38–O46": 3.25, "O86–Al161": 2.79}}, {"eV_higher": 0.64, "net_spin_moment_mu_B": 0, "new_bonds_angstrom": {"Hf18–O251": 2.09, "Hf34–O251": 2.06, "O193–O251": 1.49}}, {"eV_higher": 0.94, "net_spin_moment_mu_B": 0, "new_bonds_angstrom": {"Hf9–O249": 2.53, "Hf30–O230": 2.51, "Hf32–O251": 2.26, "Hf34–O251": 2.14, "Al143–O251": 1.85, "O230–O251": 1.48}, "broken_bonds_angstrom": {"Hf32–O230": 2.92, "Al143–O230": 2.76}}, {"eV_higher": 1.17, "net_spin_moment_mu_B": 0, "new_bonds_angstrom": {"Hf30–O251": 2.38, "Al143–O251": 1.95, "O230–O251": 1.5}}]}}, {"charge": "−1", "formation_energy_eV": {"HSE06": 2.88, "HISS": 3.41, "r²SCAN": 1.68}, "in_HSE06": {"net_spin_moment_mu_B": 1, "atoms": [{"atom": "O251", "bonds_angstrom": {"Al122": 2.008, "Hf18": 2.124, "Hf34": 2.185}, "bond_angles_degrees": [99.0, 100.8, 142.6], "iao_charge": -0.58}, {"atom": "O113", "bonds_angstrom": {"Al121": 1.821, "Hf18": 2.159, "Hf11": 2.329}, "bond_angles_degrees": [94.2, 124.2, 137.6], "iao_charge": -0.69, "iao_charge_in_the_clean_stack": -0.84}, {"atom": "Hf38", "bonds_angstrom": {"O202": 1.982, "O214": 2.038, "O219": 2.048, "O86": 2.137, "O189": 2.232, "O87": 2.465, "O120": 2.637}, "iao_charge": 1.59, "iao_charge_in_the_clean_stack": 1.6}, {"atom": "O46", "bonds_angstrom": {"Hf18": 2.051, "Hf3": 2.089, "Hf25": 2.111}, "bond_angles_degrees": [102.8, 111.7, 145.3], "iao_charge": -0.75, "iao_charge_in_the_clean_stack": -0.78}, {"atom": "O86", "bonds_angstrom": {"Hf25": 2.107, "Hf38": 2.137, "Hf37": 2.297, "Hf3": 2.343}, "bond_angles_degrees": [88.5, 94.9, 95.5, 103.4, 104.9, 151.0], "iao_charge": -0.79, "iao_charge_in_the_clean_stack": -0.82}, {"atom": "Al161", "bonds_angstrom": {"O236": 1.794, "O173": 1.806, "O101": 1.824, "O49": 1.826, "O189": 1.896}, "iao_charge": 1.22, "iao_charge_in_the_clean_stack": 1.19}], "new_bonds_angstrom": {"Hf3–O86": 2.34, "Hf9–O249": 2.47, "Hf18–O251": 2.12, "Hf34–O251": 2.18, "Hf36–O184": 2.54, "Hf38–O87": 2.46, "Al122–O251": 2.01}, "broken_bonds_angstrom": {"Hf38–O46": 3.21, "O86–Al161": 2.82}, "largest_move_of_a_host_atom_angstrom": {"within 5 Å": 0.58, "beyond": 0.65}, "hirshfeld_spins": {"O251": 0.49, "O113": 0.39}, "hyperfine_couplings_MHz": [{"atom": "O251", "isotope": "O-17", "isotropic": -75.5, "principal_values": [-251.8, 12.2, 13.2]}, {"atom": "O113", "isotope": "O-17", "isotropic": -83.0, "principal_values": [-225.3, -12.2, -11.4]}, {"atom": "O61", "isotope": "O-17", "isotropic": -9.6, "principal_values": [-31.9, 1.4, 1.6]}, {"atom": "Al121", "isotope": "Al-27", "isotropic": -16.2, "principal_values": [-17.9, -17.6, -13.0]}], "localised_orbitals": [{"eV": 3.0, "spin": "down", "filling": 0.0, "share_on_the_near_atoms": 0.9, "largest_shares": {"O251": 0.45, "O113": 0.35}}], "included_correction_for_periodic_images_eV": 0.04, "near_atoms_angstrom": {"O251": [-0.11, 0.36, -0.06], "O113": [0.65, -1.36, 0.94], "Al122": [0.82, 0.29, -1.83], "Hf18": [1.59, 0.56, 1.2], "Hf34": [-1.6, 1.49, 1.08], "O204": [2.16, 0.87, -0.79], "O236": [-1.97, -0.68, 1.54], "O68": [-0.7, 1.08, -2.29], "O193": [-0.11, 1.36, 2.38], "O71": [0.96, -1.44, -2.17], "O173": [-1.92, -1.45, -1.61], "Al161": [-2.71, -1.27, 0.01], "O230": [-1.05, 2.88, -0.29], "Al121": [1.43, -2.77, 0.09], "O189": [-3.07, 0.54, -0.45], "Al135": [-2.39, 0.61, -2.18], "Al129": [-0.55, -2.36, -2.33], "Hf11": [-0.94, -2.67, 2.03], "O46": [3.4, -0.4, 1.3], "O49": [-2.43, -2.97, 0.61], "O87": [-3.25, 1.39, 2.31], "Hf37": [-3.42, -0.48, 3.18], "O101": [-4.26, -1.93, -0.68], "O120": [4.7, -0.35, -1.09], "O214": [-3.84, 2.94, 0.49], "Hf25": [4.67, -1.79, 0.35], "Hf38": [-4.95, 1.24, 0.53], "O86": [-5.0, -0.65, 1.53], "Hf3": [4.38, -0.02, 3.1], "O202": [4.83, 2.5, -0.39], "O219": [5.27, 1.71, 2.36]}}, "higher_forms_without_the_electronic_search": {"r²SCAN": [{"eV_higher": 0.36, "net_spin_moment_mu_B": 1, "new_bonds_angstrom": {"Hf34–O68": 2.72, "O115–Al168": 1.95, "Al126–O251": 1.91, "Al142–O251": 1.81, "Al143–O251": 1.81, "Al165–O239": 1.86}, "broken_bonds_angstrom": {"Al142–O239": 3.5, "Al143–O239": 2.87}}, {"eV_higher": 0.42, "net_spin_moment_mu_B": 1, "new_bonds_angstrom": {"Hf11–O57": 2.34, "Hf18–O251": 2.19, "Hf20–O113": 2.78, "Hf30–O61": 2.5, "Hf34–O251": 2.24, "Hf37–O219": 2.32, "Al122–O251": 2.02}, "broken_bonds_angstrom": {"Hf11–O61": 3.32, "Hf11–O113": 3.45, "Hf20–O194": 3.05}}, {"eV_higher": 1.05, "net_spin_moment_mu_B": 1, "new_bonds_angstrom": {"Hf9–O249": 2.37, "Hf18–O230": 2.28, "Hf30–O230": 2.41, "Hf32–O251": 2.08, "Hf34–O251": 2.05, "Al143–O251": 1.77}, "broken_bonds_angstrom": {"Hf32–O230": 3.22, "Al143–O230": 3.09}}, {"eV_higher": 1.36, "net_spin_moment_mu_B": 1, "new_bonds_angstrom": {"Hf34–O68": 2.32, "Hf37–O219": 2.54, "O115–Al168": 2.16, "Al122–O251": 2.02, "Al142–O251": 1.91, "Al143–O251": 1.77}, "broken_bonds_angstrom": {"Hf34–O42": 2.9, "O68–Al143": 2.43, "Al143–O239": 2.67}}]}}, {"charge": "−2", "formation_energy_eV": {"HSE06": 4.29, "HISS": 5.2, "r²SCAN": 2.51}, "in_HSE06": {"net_spin_moment_mu_B": 0, "atoms": [{"atom": "O251", "bonds_angstrom": {"Al122": 1.895, "Hf18": 2.04, "Hf34": 2.056}, "bond_angles_degrees": [101.6, 104.5, 135.4], "iao_charge": -0.77}, {"atom": "Hf11", "bonds_angstrom": {"O79": 1.989, "O105": 2.029, "O49": 2.074, "O92": 2.147, "O236": 2.202, "O57": 2.327}, "iao_charge": 1.64, "iao_charge_in_the_clean_stack": 1.72}, {"atom": "O61", "bonds_angstrom": {"Al121": 1.79, "Hf20": 1.975, "Hf30": 2.36}, "bond_angles_degrees": [104.3, 119.7, 130.1], "iao_charge": -0.81, "iao_charge_in_the_clean_stack": -0.8}, {"atom": "O113", "bonds_angstrom": {"Al121": 1.772, "Hf18": 2.055, "Hf20": 2.381}, "bond_angles_degrees": [90.3, 133.8, 134.7], "iao_charge": -0.86, "iao_charge_in_the_clean_stack": -0.84}, {"atom": "Hf20", "bonds_angstrom": {"O61": 1.975, "O229": 2.167, "O43": 2.176, "O92": 2.186, "O199": 2.21, "O75": 2.219, "O113": 2.381}, "iao_charge": 1.56, "iao_charge_in_the_clean_stack": 1.57}, {"atom": "O194", "bonds_angstrom": {"Hf14": 2.046, "Hf6": 2.068, "Hf5": 2.105}, "bond_angles_degrees": [95.3, 107.5, 153.1], "iao_charge": -0.74, "iao_charge_in_the_clean_stack": -0.77}, {"atom": "Hf34", "bonds_angstrom": {"O193": 1.975, "O230": 2.037, "O251": 2.056, "O87": 2.057, "O236": 2.147, "O189": 2.331}, "iao_charge": 1.58, "iao_charge_in_the_clean_stack": 1.59}, {"atom": "O42", "bonds_angstrom": {"Hf32": 1.945, "Hf10": 2.164, "Hf1": 2.206}, "bond_angles_degrees": [105.8, 108.0, 116.5], "iao_charge": -0.74, "iao_charge_in_the_clean_stack": -0.75}], "new_bonds_angstrom": {"Hf9–O249": 2.76, "Hf11–O57": 2.33, "Hf18–O251": 2.04, "Hf20–O113": 2.38, "Hf30–O61": 2.36, "Hf34–O251": 2.06, "Hf37–O219": 2.32, "Al122–O251": 1.9}, "broken_bonds_angstrom": {"Hf11–O61": 3.43, "Hf11–O113": 3.48, "Hf20–O194": 3.16, "Hf34–O42": 2.91, "Hf34–O214": 2.99}, "largest_move_of_a_host_atom_angstrom": {"within 5 Å": 1.16, "beyond": 0.41}, "included_correction_for_periodic_images_eV": 0.22, "near_atoms_angstrom": {"O251": [0.1, 0.18, -0.03], "Al122": [0.86, 0.25, -1.77], "Hf34": [-1.39, 1.19, 0.96], "Hf18": [1.75, 0.44, 1.14], "O68": [-0.69, 1.02, -2.24], "O204": [2.3, 0.83, -0.82], "O236": [-1.9, -0.81, 1.55], "O193": [0.09, 1.27, 2.27], "O113": [1.69, -1.61, 1.31], "O71": [0.97, -1.48, -2.19], "O173": [-1.97, -1.54, -1.51], "O230": [-1.13, 2.79, -0.26], "O189": [-3.1, 0.47, -0.46], "Al135": [-2.38, 0.53, -2.15], "Al161": [-2.98, -1.34, 0.15], "Al129": [-0.54, -2.37, -2.21], "Al121": [1.63, -2.95, 0.15], "Hf11": [-1.4, -2.79, 2.37], "O87": [-2.69, 1.5, 2.52], "O92": [0.27, -2.06, 3.5], "O49": [-2.65, -3.05, 0.74], "O61": [1.61, -4.16, 1.47], "O42": [-1.8, 3.79, 2.21], "Hf20": [2.13, -3.14, 3.08], "O79": [-2.59, -1.9, 3.7], "Hf5": [1.18, -0.52, 4.79], "Hf32": [-1.62, 4.69, 0.49], "Hf30": [1.9, 4.55, 0.96], "O105": [-1.17, -4.76, 1.95], "O199": [4.06, -2.71, 2.09], "O75": [3.08, -1.53, 4.28], "Hf10": [-3.8, 3.26, 2.82], "O57": [-1.73, -3.99, 4.34], "O43": [0.88, -4.36, 4.39], "Hf6": [-0.63, -2.84, 5.71], "Hf1": [-0.97, 5.18, 3.7], "O194": [1.33, -2.24, 6.0], "O229": [3.34, -4.86, 3.59], "Hf14": [2.08, -3.29, 7.59]}}, "higher_forms_without_the_electronic_search": {"r²SCAN": [{"eV_higher": 0.1, "net_spin_moment_mu_B": 0, "new_bonds_angstrom": {"Hf3–O86": 2.36, "Hf9–O249": 2.4, "Hf18–O251": 2.05, "Hf34–O251": 2.04, "Hf36–O184": 2.59, "Hf38–O87": 2.47, "Al122–O251": 1.91}, "broken_bonds_angstrom": {"Hf38–O46": 3.14, "O86–Al161": 2.78}}, {"eV_higher": 0.18, "net_spin_moment_mu_B": 0, "new_bonds_angstrom": {"Hf9–O249": 2.45, "Hf18–O251": 2.04, "Hf30–O61": 2.76, "Hf34–O251": 2.05, "Al122–O251": 1.9}}, {"eV_higher": 0.25, "net_spin_moment_mu_B": 0, "new_bonds_angstrom": {"Hf34–O68": 2.28, "O115–Al168": 1.85, "Al126–O251": 1.89, "Al139–O239": 1.95, "Al142–O251": 1.79, "Al143–O251": 1.78, "Al165–O239": 1.89}, "broken_bonds_angstrom": {"O68–Al143": 2.68, "O112–Al139": 2.3, "Al130–O243": 2.89, "Al142–O239": 3.71, "Al143–O239": 2.4}}]}}], "to_add_to_HSE06's_formation_energies_eV": {"with O from amorphous Al₂O₃ that is in equilibrium with the element Al": 5.0}, "charges_tried_and_not_held": {"r²SCAN": {"+2": "a hole lay in the stack's own filled states, wholly or in part"}}, "agreement_of_the_functionals": {"formation_energies_of_one_sign": "3 of 3"}, "run_times": ["r²SCAN relaxation in our DFT code, 17 runs (250 to 251 atoms): 68 to 2,346 s each on 16 vCPUs (AMD EPYC, AMD EPYC 9755, Intel Xeon, Intel Xeon 6975P-C).", "search of the defect's forms with the learned potential PET-MAD, 2 runs (251 atoms): 232 to 297 s each on 16 vCPUs (Intel Xeon).", "r²SCAN single point with a search for lower states in our DFT code (250 atoms): 233 s on 16 vCPUs (AMD EPYC).", "r²SCAN rough single points on the proposed forms in our DFT code, 6 runs (251 atoms): 140 to 277 s each on 16 vCPUs (AMD EPYC, AMD EPYC 9755, Intel Xeon 6975P-C).", "r²SCAN relaxation in our DFT code, 17 runs (250 to 251 atoms): 13 to 30 s each on one H100.", "relaxations with a learned potential, and not DFT, 6 runs (251 atoms): 9 to 32 s each on one shared H100.", "r²SCAN single point with a search for lower states in our DFT code, 3 runs (251 atoms): 15 s each on one H100.", "HSE06 relaxation in our DFT code (250 atoms): 497 s on 16 vCPUs (AMD EPYC).", "HSE06 single point with a search for lower states in our DFT code (250 atoms): 50 s on one H200.", "HSE06 relaxation in our DFT code, 7 runs (251 to 501 atoms): 21 to 113 s each on one H100.", "HSE06 single point with a search for lower states in our DFT code, 5 runs (251 atoms): 47 to 89 s each on one H100.", "HISS single point with a search for lower states in our DFT code, 3 runs (251 atoms): 66 to 97 s each on one H100.", "HISS single point with a search for lower states in our DFT code (250 atoms): 88 s on one H200.", "TASK single point with a search for lower states in our DFT code, 3 runs (251 atoms): 16 to 18 s each on one H100.", "TASK single point with a search for lower states in our DFT code (250 atoms): 205 s on 16 vCPUs (AMD EPYC).", "HSE06 relaxation in our DFT code (500 atoms): 27 s on one H200."]}